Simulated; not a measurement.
{"formula": "Mn(VO)2(PO4)2·4H2O", "space_group": "I4/m", "property": "band gap", "method": {"name": "HSE06, without phonons or spin–orbit coupling", "program": "dft", "known_error": "In our tests on 44 magnetic insulators of 3d metals, HSE06 missed the measured gap, mostly an edge of absorption, by 0.7 eV on average, and was usually too wide."}, "notes": ["Whether the gap is direct is judged in the zone of the magnetic cell, which is twice as large as the crystal's primitive cell and folds its bands.", "Excitations within a partly filled d shell can absorb light far below this gap.", "The remaining notes are on the crystal's structure and ground state.", "r²SCAN+U can choose the wrong magnetic order, or give one to a crystal that really has none."], "caution": "The crystal's structure or ground state is in some doubt; see the notes after the results.", "values": {"band_gap_eV": 3.78, "gap_type": "direct", "least_direct_gap_eV": 3.78, "sizes_of_the_largest_moments_within_atomic_spheres_μB": {"Mn": 4.24, "V": 0.75, "O": 0.1}}, "structure": {"cell": {"a": 6.263, "c": 13.539}, "sites": [["Mn", "2a", 0, 0, 0], ["V", "4e", 0, 0, 0.2765], ["H", "16i", 0.1212, 0.3187, 0.4414], ["P", "4d", 0, 0.5, 0.25], ["O", "4e", 0, 0, 0.158], ["O", "8h", 0.1922, 0.7115, 0], ["O", "16i", 0.0124, 0.3029, 0.3177]], "relaxed_in": "r²SCAN+U (U = 1.7 eV on Mn and 1 eV on V)", "starting_structure": "a calculated one from the Materials Project"}, "ground_state": {"method": "r²SCAN+U", "program": "dft", "energy_above_hull_meV_per_atom": 0, "band_gap_eV": 2.32, "magnetic_order": "antiferromagnetic", "kind_of_order_is_decided_in_this_method": false}, "notes_on_the_results": {"notes": ["The remaining notes are on the crystal's structure and ground state.", "The magnetic order is undecided, since the lowest states are too close to rank with confidence.", "The gap depends on the order: in r²SCAN+U and on the same k-points, another state, with a net moment of 7.0 μB per formula unit, has a gap that is 0.24 eV narrower."]}, "run_times": {"this_property": ["HSE06 single point with band energies (54 atoms, 3×3×3 k-mesh, bands at 6 k-points, spin-polarised): 47 s on 32 vCPUs (AMD EPYC)."]}}